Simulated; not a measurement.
{"material": "amorphous Mo₄₀Al₂₃Y₂₀Zr₁₇", "nominal_atomic_percent": {"Al": 23.0, "Mo": 40.0, "Y": 20.0, "Zr": 17.0}, "how_its_cells_were_made": "The learned potential PET-MAD-S 1.6 cooled 6 melts of about 100 atoms (starting temperature 2300 to 2700 K) at 26 to 30 K/ps, with its pressure corrected to DFT's, to 45% of their starting temperature, and then to 300 K in a few ps. VASP, in r²SCAN at one k-point, without spin, then relaxed each glass's atoms and volume at 0 K. So fast a quench leaves more disorder than a real glass has, and the composition may really crystallise or unmix.", "cell": "Number 4 of 6. One cell's values scatter about the glass's.", "atoms_in_the_cell": {"Al": 24, "Mo": 41, "Y": 20, "Zr": 17}, "structure": {"method": "A learned potential's quench, relaxed in r²SCAN by VASP.", "cubic_cell_side_angstrom": 12.723, "positions_angstrom": {"Al": [[4.04, 2.55, 12.53], [2.98, 0.78, 10.68], [7.79, 5.78, 10.78], [5.24, 6.44, 3.45], [10.7, 6.21, 5.24], [11.84, 1.81, 2.24], [11.75, 0.5, 11.57], [10.05, 9.64, 9.98], [12.6, 4.47, 10.31], [5.37, 3.54, 3.67], [6.66, 12.36, 12.14], [2.4, 4.66, 6.75], [10.24, 8.95, 1.68], [1.2, 8.45, 11.2], [7.99, 0.52, 7.29], [1.66, 10.43, 3.02], [1.23, 0.48, 3.01], [4.93, 0.76, 3.66], [4.86, 0.2, 7.4], [4.39, 4.28, 8.39], [3.79, 8.12, 11.13], [10.72, 1.01, 7.62], [0.63, 0.82, 6.96], [4.36, 10.23, 7.02]], "Mo": [[9.6, 12.55, 5.13], [4.72, 7.36, 0.98], [5.34, 9.86, 0.32], [10.76, 8.03, 7.51], [12.58, 9.52, 9.12], [0.24, 11.79, 0.96], [9.32, 1.53, 3.28], [10.3, 5.37, 11.84], [11.8, 6.99, 9.56], [3.07, 4.82, 4.1], [11.4, 8.22, 11.93], [7.85, 9.94, 11.86], [2.41, 6.79, 0.19], [11.1, 3.69, 4.21], [11.97, 11.89, 9.13], [10.68, 2.64, 10.16], [5.24, 5.25, 5.95], [2.9, 2.01, 7.85], [9.9, 5.26, 9.21], [3.97, 2.52, 5.68], [0.56, 5.32, 4.68], [2.62, 3.32, 10.13], [2.55, 9.36, 5.37], [11.66, 1.17, 4.92], [0.03, 6.16, 12.37], [7.3, 1.72, 4.61], [9.03, 7.74, 12.15], [2.82, 9.52, 0.61], [3.15, 2.47, 2.4], [9.79, 3.52, 1.6], [8.82, 2.91, 8.42], [8.84, 5.32, 6.9], [3.55, 7.03, 5.62], [9.36, 2.63, 5.95], [6.45, 8.02, 11.47], [6.89, 5.12, 8.4], [0.32, 9.14, 0.96], [11.66, 3.34, 12.63], [1.95, 4.28, 12.4], [3.94, 4.79, 1.59], [2.32, 9.02, 8.76]], "Y": [[7.23, 5.38, 0.89], [12.03, 3.93, 7.3], [6.63, 7.88, 5.77], [7.78, 11.6, 2.21], [12.34, 8.24, 3.78], [6.61, 2.08, 1.43], [4.77, 7.46, 8.38], [5.74, 1.83, 9.91], [6.85, 10.72, 8.74], [7.34, 8.37, 2.08], [9.48, 9.17, 4.8], [3.63, 12.35, 1.1], [0.72, 7.34, 6.84], [8.04, 4.75, 4.07], [4.37, 10.88, 10.52], [8.2, 7.81, 8.77], [9.05, 12.71, 10.14], [12.64, 10.77, 6.03], [4.87, 5.19, 11.27], [6.61, 11.47, 5.31]], "Zr": [[1.16, 11.3, 11.31], [1.24, 1.69, 0.18], [0.71, 4.43, 2.15], [2.83, 12.31, 5.23], [9.85, 10.86, 7.47], [0.5, 1.67, 9.61], [8.49, 3.17, 11.38], [2.16, 11.73, 8.34], [1.33, 2.67, 4.89], [10.65, 10.84, 12.41], [9.64, 0.88, 0.53], [2.44, 7.39, 2.95], [2.03, 6.15, 9.75], [6.43, 2.86, 6.9], [10.55, 6.1, 1.93], [4.47, 9.7, 3.37], [11.16, 11.59, 2.89]]}}, "density": {"method": "The volume that VASP's r²SCAN gave after the learned potential's quench.", "known_error": "Against 31 measured amorphous metals it was 3% high on average, and its root-mean-square error in a change was 9%.", "g_per_cm3": 6.38}, "resistivity": {"method": "Calculated by the Kubo–Greenwood formula, in r²SCAN without spin, by our plane-wave PAW DFT code, at 500 eV on a shifted 3×3×3 mesh. The formula's delta function is broadened to a half-width of 0.1 eV at 1/e of its height. The conductivity is averaged over the axes. The structure is VASP's relaxed one, with no thermal motion, so the temperature enters only by the Fermi function. Spin–orbit coupling, localisation beyond the cell, and a real sample's impurities, voids and surfaces are left out.", "known_error": "It narrowly missed our bar on 93 measured amorphous metals with under 40% of Mn, Fe and Co. It was about 10% low on average, and the root-mean-square error of the logarithm was 26% (32% among films), against 53% for one constant. By a split made afterwards, the 71 that are based on transition metals give 21% against 28%, with 83% of clearly different pairs in the right order, where our bar is 85%. All ten that measure over 300 µΩ cm came out at 0.4 to 0.7 of that. Only one of the 93 held nitrogen, and none was a boride or phosphide of an early transition metal.", "at_300_k_microohm_cm": 181.0, "at_other_broadenings_microohm_cm": {"0.05 eV": 176.0, "0.2 eV": 184.0, "0.4 eV": 174.0}, "notes_on_the_results": {"cautions": ["Among the checked alloys that were calculated at 100 to 200 µΩ cm, one constant did as well as this method (22%), so a small difference from another such alloy may not be real."]}}, "density_of_states": {"method": "Our sums over the same levels, in r²SCAN without spin, by our plane-wave PAW DFT code, each broadened by exp(−x²/s²) with s = 0.15 eV, and counting both spins.", "known_error": "It wasn't checked against measurements. A measured Sommerfeld coefficient is larger than the bare one, by the electrons' coupling to vibrations and spins.", "at_the_fermi_level_per_ev_and_atom": 0.76}, "run_times": ["r²SCAN ground state and Kubo–Greenwood sums in our DFT code (102 atoms): 283 s on 16 vCPUs (AMD EPYC)."]}